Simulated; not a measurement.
{"material": "amorphous Be₀.₇Sr₀.₃O₁ on GaN", "family": "amorphous insulators on GaN and silicon carbide", "design": {"channel": "GaN", "host": "Be", "guest": "Sr", "share": 0.3, "nitrogen": 0}, "what": "one cell of amorphous Be₀.₇Sr₀.₃O₁", "formula": "Be46Sr20O66", "method": "Quenched from the melt with the learned potential PET-MAD, which also gave the vibrations, and relaxed with its cell in r²SCAN (our DFT code). The gap with vibrations is from one snapshot, so its difference from the gap at rest is noisy. A gap is at Γ. It passes over one filled level for every 20 anions, and up to as many empty ones that are spread over fewer than ten atoms. The optical permittivity is from r²SCAN in VASP.", "check_against_measurements": {"summary": "Barriers for holes were compared with 18 photoemission values from three groups, mostly of simple oxides on GaN. A change of insulator within one group's values was 0.63 eV off, against 1.03 eV for predicting no change, but among the metal oxides alone it was hardly better than predicting no change. Barriers for electrons failed the same check (1.6 eV off, no better than no change), and oxynitrides, the interface's own dipole and the other properties are unchecked.", "properties": {"barrier for holes": {"bar": "missed, with an error in a change of 0.63 eV, where 0.5 was allowed and predicting no change gives 1.03", "least_change_taken_as_resolved": "0.65 eV"}}, "failed": {"barrier for electrons": "an error in a change of 1.63 eV, against a bar of 0.50 and 1.60 for predicting no change"}}, "known_limit": "Against 12 measured cases on GaN and SiC, ten of this method's conduction edges were within about 0.8 eV, as often high as low. MgO's was about 3 eV too low, and that of an oxide of Al and Ti 1.5 eV too high. So a change in the barrier for electrons between insulators was no better than predicting none.", "caveats": ["By our own rule, a cell is partly crystallised if its cations' strongest Bragg peak is over half a perfect crystal's. Glassy ones have 0.15 to 0.4 of it, and some lie between.", "The hybrid's gaps of these glasses can miss those of real films by about 2 eV either way. Silica's is 9.9 eV against a measured 8.9 (Afanas'ev and Stesmans, 2000), and MgO's barriers on GaN are 2.3 eV for holes and 0.1 for electrons, against a measured 1.2 and 2.8 (Supardan and colleagues, 2019)."], "quench_ps": 13.8, "partly_crystallised": false, "density_g_cm3": 3.355, "optical_permittivity_zz": 2.795, "gap_ev": {"r2scan": 4.068, "hse06": 5.111, "dielectric_dependent_pbe0": 6.845, "dielectric_dependent_pbe0_with_vibrations": 6.673}, "cations": {"Be": {"anions_around": 3.391, "median_bond_angstrom": 1.582}, "Sr": {"anions_around": 6.55, "median_bond_angstrom": 2.587}}, "largest_force_left_ev_angstrom": 0.055, "structure_from_learned_potential": {"lattice_angstrom": [[11.704, 0.0, 0.0], [0.0, 11.704, 0.0], [0.0, 0.0, 11.704]], "sites_fractional": [["Be", 0.6822, 0.8688, 0.0661], ["O", 0.4615, 0.8464, 0.3239], ["Be", 0.9658, 0.6324, 0.1371], ["O", 0.846, 0.9654, 0.3202], ["O", 0.1971, 0.8093, 0.8808], ["O", 0.0659, 0.3715, 0.9191], ["Be", 0.4031, 0.967, 0.784], ["O", 0.4545, 0.9395, 0.6595], ["O", 0.59, 0.4713, 0.2593], ["Be", 0.7595, 0.9317, 0.2142], ["Sr", 0.2447, 0.9611, 0.6004], ["O", 0.081, 0.6897, 0.136], ["Be", 0.7073, 0.4351, 0.3096], ["Be", 0.1524, 0.4204, 0.0088], ["Be", 0.7407, 0.0811, 0.5608], ["Be", 0.1732, 0.9372, 0.8356], ["Be", 0.1242, 0.8796, 0.3919], ["O", 0.4364, 0.0818, 0.0608], ["O", 0.5394, 0.3318, 0.1029], ["Sr", 0.0455, 0.7146, 0.7442], ["O", 0.5317, 0.2321, 0.3062], ["Be", 0.8231, 0.3381, 0.1286], ["Be", 0.986, 0.3903, 0.0207], ["Be", 0.2413, 0.2756, 0.5779], ["Be", 0.7187, 0.6917, 0.8549], ["O", 0.8764, 0.1338, 0.5581], ["Sr", 0.9342, 0.9341, 0.5664], ["Be", 0.3541, 0.1033, 0.1617], ["O", 0.707, 0.1081, 0.6913], ["O", 0.8687, 0.0016, 0.8016], ["O", 0.7129, 0.337, 0.4041], ["Be", 0.8017, 0.4063, 0.4752], ["O", 0.728, 0.9382, 0.5257], ["O", 0.0715, 0.9224, 0.7222], ["Sr", 0.1213, 0.203, 0.8025], ["O", 0.1597, 0.5528, 0.6529], ["O", 0.7529, 0.7943, 0.1748], ["O", 0.8648, 0.6208, 0.0535], ["O", 0.2693, 0.468, 0.0073], ["Be", 0.6869, 0.5819, 0.4799], ["Be", 0.2787, 0.321, 0.239], ["Be", 0.5946, 0.4468, 0.1239], ["Sr", 0.8269, 0.748, 0.3773], ["O", 0.4919, 0.5126, 0.682], ["Sr", 0.886, 0.4362, 0.7979], ["Sr", 0.6248, 0.1417, 0.1479], ["Be", 0.8979, 0.2468, 0.6228], ["Be", 0.4218, 0.7574, 0.2329], ["O", 0.8575, 0.3949, 0.0113], ["O", 0.2779, 0.0135, 0.7979], ["O", 0.291, 0.4237, 0.7942], ["O", 0.5221, 0.2626, 0.5228], ["O", 0.0932, 0.9905, 0.4487], ["O", 0.5455, 0.885, 0.1026], ["Sr", 0.3981, 0.2839, 0.962], ["Be", 0.7909, 0.5086, 0.0674], ["Be", 0.5491, 0.8968, 0.2378], ["O", 0.868, 0.3697, 0.5794], ["Sr", 0.4686, 0.0682, 0.4322], ["O", 0.0317, 0.0162, 0.1932], ["O", 0.3092, 0.1669, 0.5514], ["Sr", 0.639, 0.2962, 0.6862], ["O", 0.7872, 0.5253, 0.4083], ["Be", 0.2419, 0.6997, 0.4147], ["O", 0.5884, 0.6315, 0.4118], ["Be", 0.2542, 0.6371, 0.6127], ["Be", 0.4879, 0.3346, 0.2315], ["Be", 0.5576, 0.5965, 0.2868], ["O", 0.7102, 0.7716, 0.9656], ["Be", 0.9726, 0.9413, 0.2805], ["Sr", 0.9136, 0.0797, 0.032], ["O", 0.3219, 0.3806, 0.5902], ["O", 0.7924, 0.4466, 0.2009], ["Be", 0.3304, 0.5078, 0.8936], ["O", 0.7494, 0.9824, 0.0856], ["O", 0.5949, 0.6638, 0.8022], ["O", 0.2673, 0.7516, 0.6742], ["O", 0.9056, 0.7199, 0.5778], ["O", 0.3272, 0.0197, 0.2651], ["O", 0.1517, 0.6321, 0.3525], ["O", 0.4824, 0.9309, 0.888], ["O", 0.1679, 0.3386, 0.3107], ["Sr", 0.4417, 0.4568, 0.4517], ["O", 0.6592, 0.5173, 0.0318], ["Be", 0.2802, 0.7399, 0.8061], ["Be", 0.2134, 0.4306, 0.6833], ["Be", 0.9941, 0.975, 0.8147], ["Be", 0.6097, 0.481, 0.9121], ["O", 0.4456, 0.2728, 0.7348], ["O", 0.0742, 0.0096, 0.9142], ["O", 0.2883, 0.2165, 0.1605], ["O", 0.3197, 0.6308, 0.4956], ["O", 0.3755, 0.4024, 0.2604], ["Be", 0.8308, 0.1135, 0.7439], ["Be", 0.8141, 0.6662, 0.6516], ["O", 0.1306, 0.3172, 0.6343], ["Be", 0.3259, 0.8864, 0.2927], ["O", 0.3082, 0.7957, 0.1869], ["O", 0.643, 0.9664, 0.2893], ["Be", 0.4787, 0.9685, 0.0125], ["O", 0.3568, 0.6416, 0.8497], ["O", 0.6826, 0.4593, 0.8041], ["O", 0.2494, 0.8355, 0.4049], ["Be", 0.399, 0.4, 0.7125], ["Be", 0.6261, 0.5541, 0.7154], ["Sr", 0.6489, 0.9256, 0.7542], ["O", 0.958, 0.3896, 0.3285], ["Be", 0.4172, 0.2445, 0.6046], ["O", 0.4763, 0.6475, 0.2011], ["O", 0.8201, 0.2164, 0.1556], ["Be", 0.6116, 0.2435, 0.4174], ["O", 0.0686, 0.4179, 0.1206], ["Sr", 0.2631, 0.576, 0.1816], ["Sr", 0.4737, 0.7566, 0.5504], ["Sr", 0.1522, 0.8702, 0.077], ["Sr", 0.1618, 0.1275, 0.3141], ["Be", 0.7154, 0.9926, 0.4013], ["Sr", 0.0783, 0.4708, 0.4795], ["O", 0.8282, 0.6686, 0.7845], ["Sr", 0.8675, 0.1911, 0.3547], ["Sr", 0.4996, 0.7076, 0.9942], ["Be", 0.0591, 0.6921, 0.2761], ["O", 0.9007, 0.2285, 0.7564], ["O", 0.7031, 0.5985, 0.6081], ["Be", 0.7846, 0.7231, 0.0677], ["Be", 0.4707, 0.5814, 0.7994], ["O", 0.6819, 0.122, 0.4414], ["O", 0.478, 0.4881, 0.9058], ["O", 0.9407, 0.6134, 0.2676], ["Be", 0.8841, 0.497, 0.2943], ["O", 0.0263, 0.8221, 0.3223], ["Be", 0.0627, 0.3818, 0.2489]]}, "structure_after_r2scan": {"lattice_angstrom": [[12.006, 0.112, 0.076], [0.112, 11.7, 0.146], [0.076, 0.146, 11.358]], "sites_fractional": [["Be", 0.6815, 0.8693, 0.0665], ["O", 0.4559, 0.851, 0.3275], ["Be", 0.9675, 0.6277, 0.1366], ["O", 0.8425, 0.9614, 0.3229], ["O", 0.1966, 0.8051, 0.883], ["O", 0.0686, 0.3753, 0.9139], ["Be", 0.398, 0.9662, 0.7793], ["O", 0.4512, 0.9418, 0.6516], ["O", 0.5956, 0.4766, 0.2606], ["Be", 0.7572, 0.9294, 0.2166], ["Sr", 0.2396, 0.9621, 0.5921], ["O", 0.0781, 0.6878, 0.1306], ["Be", 0.7088, 0.4351, 0.3114], ["Be", 0.1496, 0.4266, 0.0063], ["Be", 0.7383, 0.0758, 0.5698], ["Be", 0.1718, 0.9323, 0.8324], ["Be", 0.1172, 0.8818, 0.3864], ["O", 0.4378, 0.0865, 0.0602], ["O", 0.5445, 0.3347, 0.1003], ["Sr", 0.0496, 0.7073, 0.7518], ["O", 0.5354, 0.2272, 0.3051], ["Be", 0.8236, 0.3358, 0.1272], ["Be", 0.9874, 0.3923, 0.017], ["Be", 0.2453, 0.2822, 0.5746], ["Be", 0.7181, 0.6888, 0.8561], ["O", 0.8708, 0.1256, 0.5714], ["Sr", 0.9311, 0.9245, 0.5698], ["Be", 0.3522, 0.1076, 0.1601], ["O", 0.7057, 0.1045, 0.7038], ["O", 0.8737, 0.9871, 0.7961], ["O", 0.7114, 0.3339, 0.4092], ["Be", 0.8002, 0.3995, 0.4779], ["O", 0.7278, 0.9342, 0.5376], ["O", 0.0752, 0.9156, 0.7181], ["Sr", 0.1241, 0.1996, 0.8044], ["O", 0.1658, 0.5575, 0.6482], ["O", 0.7504, 0.792, 0.1779], ["O", 0.8641, 0.621, 0.0572], ["O", 0.2631, 0.4753, 0.0072], ["Be", 0.6907, 0.5812, 0.4795], ["Be", 0.2811, 0.3259, 0.238], ["Be", 0.5969, 0.4488, 0.1247], ["Sr", 0.8299, 0.7424, 0.3767], ["O", 0.4953, 0.5168, 0.6779], ["Sr", 0.8791, 0.432, 0.7945], ["Sr", 0.6256, 0.1406, 0.1415], ["Be", 0.8939, 0.24, 0.6314], ["Be", 0.421, 0.7615, 0.2353], ["O", 0.8616, 0.3952, 0.0084], ["O", 0.2736, 0.009, 0.794], ["O", 0.2969, 0.4327, 0.7936], ["O", 0.5211, 0.2608, 0.524], ["O", 0.08, 0.9925, 0.4415], ["O", 0.5481, 0.8895, 0.1045], ["Sr", 0.3974, 0.2928, 0.9629], ["Be", 0.793, 0.5086, 0.0671], ["Be", 0.5488, 0.8973, 0.2434], ["O", 0.8663, 0.3621, 0.5839], ["Sr", 0.4681, 0.0682, 0.4409], ["O", 0.0231, 0.0277, 0.1918], ["O", 0.3099, 0.1709, 0.5529], ["Sr", 0.6349, 0.2918, 0.6883], ["O", 0.7872, 0.5197, 0.4082], ["Be", 0.2406, 0.7053, 0.4109], ["O", 0.5956, 0.6367, 0.4119], ["Be", 0.2582, 0.6406, 0.6065], ["Be", 0.4879, 0.3271, 0.2281], ["Be", 0.5645, 0.6023, 0.2856], ["O", 0.7073, 0.7723, 0.9646], ["Be", 0.9689, 0.9469, 0.2816], ["Sr", 0.9071, 0.0815, 0.0211], ["O", 0.3293, 0.3814, 0.5879], ["O", 0.7956, 0.4434, 0.202], ["Be", 0.3299, 0.516, 0.8939], ["O", 0.7486, 0.981, 0.0837], ["O", 0.5974, 0.6639, 0.8001], ["O", 0.2703, 0.7542, 0.6686], ["O", 0.9139, 0.7064, 0.5779], ["O", 0.3195, 0.0241, 0.2651], ["O", 0.1516, 0.6371, 0.3537], ["O", 0.4741, 0.9276, 0.8877], ["O", 0.1721, 0.3506, 0.309], ["Sr", 0.4485, 0.4609, 0.4471], ["O", 0.6643, 0.5187, 0.0311], ["Be", 0.2813, 0.7423, 0.804], ["Be", 0.2185, 0.4353, 0.6821], ["Be", 0.9972, 0.9692, 0.8109], ["Be", 0.6092, 0.4803, 0.9145], ["O", 0.4457, 0.276, 0.7409], ["O", 0.0729, 0.0066, 0.9114], ["O", 0.2868, 0.2227, 0.1559], ["O", 0.325, 0.6358, 0.4861], ["O", 0.3809, 0.3992, 0.2578], ["Be", 0.8339, 0.1027, 0.7404], ["Be", 0.819, 0.6596, 0.6538], ["O", 0.1387, 0.3262, 0.6355], ["Be", 0.3222, 0.8914, 0.292], ["O", 0.3111, 0.7997, 0.1839], ["O", 0.6422, 0.961, 0.2963], ["Be", 0.4765, 0.9711, 0.0134], ["O", 0.362, 0.6469, 0.848], ["O", 0.6793, 0.4537, 0.8033], ["O", 0.2401, 0.8406, 0.4009], ["Be", 0.4015, 0.4044, 0.7115], ["Be", 0.6291, 0.5534, 0.7141], ["Sr", 0.6424, 0.9204, 0.753], ["O", 0.9593, 0.3805, 0.3311], ["Be", 0.4151, 0.25, 0.6064], ["O", 0.4767, 0.6515, 0.2039], ["O", 0.8144, 0.2138, 0.1541], ["Be", 0.6122, 0.2398, 0.4188], ["O", 0.0638, 0.4238, 0.1185], ["Sr", 0.2673, 0.5794, 0.1833], ["Sr", 0.474, 0.7535, 0.5531], ["Sr", 0.1475, 0.8728, 0.081], ["Sr", 0.1554, 0.135, 0.3081], ["Be", 0.7128, 0.9891, 0.4084], ["Sr", 0.0688, 0.4823, 0.4808], ["O", 0.8278, 0.6602, 0.7897], ["Sr", 0.8661, 0.1833, 0.3558], ["Sr", 0.4979, 0.7165, 0.9921], ["Be", 0.0592, 0.692, 0.2734], ["O", 0.9024, 0.2175, 0.7673], ["O", 0.7107, 0.5971, 0.609], ["Be", 0.7822, 0.7217, 0.0687], ["Be", 0.4738, 0.5822, 0.7996], ["O", 0.6824, 0.1187, 0.4469], ["O", 0.48, 0.4921, 0.9111], ["O", 0.9466, 0.6056, 0.2732], ["Be", 0.8855, 0.4899, 0.2955], ["O", 0.0246, 0.8235, 0.3149], ["Be", 0.0637, 0.3851, 0.25]]}, "run_times": ["r²SCAN and HSE06 on the channel's crystal in our DFT code (4 atoms): 11 s on 16 vCPUs (Intel Xeon).", "melt, quench and vibrations of the glass with PET-MAD, 6 runs (132 atoms): 1,200 to 2,584 s each on 4 vCPUs (AMD EPYC, Intel Xeon).", "r²SCAN relaxation of the glass in our DFT code, 6 runs (132 atoms): 157 to 358 s each on 16 vCPUs (AMD EPYC, Intel Xeon).", "levels of the glass in our DFT code, once with HSE06 and twice with dielectric-dependent PBE0, 6 runs (132 atoms): 187 to 289 s each on 16 vCPUs (AMD EPYC, Intel Xeon).", "melt and quench of the insulator on the channel with PET-MAD, 10 runs (317 atoms): 749 to 1,668 s each on 16 vCPUs (AMD EPYC, Intel Xeon).", "r²SCAN relaxation of the stack in our DFT code, 10 runs (407 atoms): 476 to 1,625 s each on 16 vCPUs (AMD EPYC, Intel Xeon)."]}